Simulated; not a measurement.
{"formula": "CuCoV4O12", "space_group": "P1", "property": "effective masses", "method": {"name": "r²SCAN+U without spin–orbit coupling or phonons, as the bare bands' conductivity masses, averaged over each edge's carriers at 300 K", "program": "The DFT code and BoltzTraP2 26.3.1"}, "notes": ["A carrier's mass is the harmonic mean over directions.", "The distance to the next band is the least at one k-point, among the states within 0.1 eV of the edge.", "The moments are held in their order, which a real crystal may have lost at 300 K. Another order, even of nearly the same energy, can halve or double a heavy mass.", "Values are capped at 50 mₑ. A heavier mass is only rough, and the interpolation's noise can make it far too light.", "These masses can depend strongly on the U, and with the same U two codes differed by a quarter in one of our tests. Real carriers in such a crystal may hop as small polarons, which are left out.", "The remaining notes are on the crystal's structure and ground state.", "r²SCAN binds monovalent Cu in oxides too weakly against divalent Cu and the metal, by about 0.1 eV for each Cu atom in our test against measurement. So it makes Cu₂O unstable against CuO and Cu, though the real one is stable.", "r²SCAN+U can choose the wrong magnetic order, or give one to a crystal that really has none.", "With a U, an order of the d orbitals can distort a crystal far more than it really does."], "caution": "Some of these results are doubtful; see the notes after them.", "structure": {"cell": {"a": 5.845, "b": 6.562, "c": 6.577, "alpha": 83.76, "beta": 76.05, "gamma": 75.6}, "sites": [["Cu", "1a", 0, 0, 0], ["Co", "1a", 0.5035, 0.8359, 0.1631], ["V", "1a", 0.0143, 0.5289, 0.8769], ["V", "1a", 0.4853, 0.3073, 0.2942], ["V", "1a", 0.5182, 0.7083, 0.6917], ["V", "1a", 0.9916, 0.1203, 0.4715], ["O", "1a", 0.023, 0.2927, 0.9972], ["O", "1a", 0.1, 0.9509, 0.2739], ["O", "1a", 0.1917, 0.2873, 0.4383], ["O", "1a", 0.3063, 0.5448, 0.7362], ["O", "1a", 0.4227, 0.8832, 0.8756], ["O", "1a", 0.4676, 0.5412, 0.1719], ["O", "1a", 0.5276, 0.833, 0.4597], ["O", "1a", 0.5855, 0.1239, 0.1181], ["O", "1a", 0.6995, 0.2656, 0.4555], ["O", "1a", 0.8141, 0.5635, 0.7085], ["O", "1a", 0.9012, 0.7262, 0.0472], ["O", "1a", 0.983, 0.9986, 0.7068]], "relaxed_in": "r²SCAN+U (U = 2.3 eV on Co and 1 eV on V)", "starting_structure": "a calculated one from the Alexandria database"}, "values": {"electron_mass_mₑ": 19, "electron_masses_by_direction_mₑ": {"at 5° from b": 9.4, "at 9° from a": 20, "normal to the ab plane": "over 50"}, "electron_density_of_states_mass_mₑ": 9.4, "effective_density_of_conduction_states_at_300_K_per_cm3": 7.2e+20, "distance_to_the_next_conduction_band_of_its_spin_eV": 1.11, "hole_mass_mₑ": 20, "hole_masses_by_direction_mₑ": {"at 19° from [1−10]": 9.8, "at 13° from [110]": 24, "at 3° from the normal to the ab plane": "over 50"}, "hole_density_of_states_mass_mₑ": 12, "effective_density_of_valence_states_at_300_K_per_cm3": 1.1e+21, "distance_to_the_next_valence_band_of_its_spin_eV": 0.01}, "ground_state": {"method": "r²SCAN+U", "program": "dft", "energy_above_hull_meV_per_atom": 9, "magnetic_order": "antiferromagnetic", "kind_of_order_is_decided_in_this_method": false}, "notes_on_the_results": {"notes": ["Electrons: 9.43 mₑ at 5° from b, 19.8 at 9° from a and 820 normal to the ab plane, with a harmonic mean of 19.0. Their density-of-states mass, with all bands and valleys, is 9.39 mₑ. At the edge's own wavevector, the next band of its spin lies 1.33 eV higher. Among the states within 0.1 eV of the edge, that vertical distance falls to about 1.11 eV.", "Holes: 9.80 mₑ at 19° from [1−10], 23.6 at 13° from [110] and 160 at 3° from the normal to the ab plane, with a harmonic mean of 19.9. Their density-of-states mass, with all bands and valleys, is 12.1 mₑ. At the edge's own wavevector, the next band of its spin lies 0.23 eV lower. Among the states within 0.1 eV of the edge, that vertical distance falls to about 0.01 eV.", "The gap of these bands, 1.11 eV, is well under HSE06's, 2.71, but HSE06 can overstate the gaps of such compounds, so either may be the nearer.", "The magnetic cell is twice as large as the crystal's primitive cell. That folds the bands, so the next band can be the same one, brought from another wavevector.", "The remaining notes are on the crystal's structure and ground state.", "The crystal's structure is within 0.1 Å of space group C2.", "The crystal's relaxation began in space group C2 with 18 atoms in the primitive cell, and didn't keep that symmetry.", "The magnetic order is undecided, since the lowest states are too close to rank with confidence.", "The gap depends on the order: in r²SCAN+U and on the same k-points, another state, with a net moment of 4.0 μB per formula unit, has a gap that is 0.08 eV narrower.", "The crystal has moments on Cu, which has no U, and in our tests on such compounds the gap in r²SCAN+U was typically a third of HSE06's."], "on_the_method": {"known_error": "We have no test on magnets or on bands as narrow as its electrons' and holes', whose masses depend strongly on the functional and the U, and whose real carriers often hop as small polarons."}}, "run_times": {"this_property": ["r²SCAN+U single point with band energies, 6 runs (36 atoms, 105 k-points, spin-polarised): from 2.7 min (bands at 64 k-points) to 6.7 min (bands at 160 k-points) on 16 vCPUs (AMD EPYC), summing to 27 min.", "BoltzTraP2, band interpolation and Boltzmann transport (36 atoms, 10 bands, 164 irreducible k-points): 5 s on 4 vCPUs (AMD EPYC).", "Together these used 7.1 vCPU-hours."]}}